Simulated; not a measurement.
{"formula": "C11H17F3N2O2", "space_group": "P-1", "property": "band gap", "method": {"name": "HSE06, without phonons or spin–orbit coupling, but for the values that name the coupling", "program": "dft", "known_error": "In our tests on crystals of molecules or rare-gas atoms, HSE06's gap was 2 to 4.6 eV narrower than our G₀W₀'s and 3.8 narrower than one measured band gap, though 0.3 above one edge of absorption."}, "notes": ["Coordinates of k are in the reciprocal axes of the conventional cell."], "structure": {"cell": {"a": 7.013, "b": 8.238, "c": 11.05, "alpha": 87.43, "beta": 83.17, "gamma": 75.01}, "sites": [["C", "2i", 0.0591, 0.4295, 0.1635], ["C", "2i", 0.1587, 0.5969, 0.303], ["C", "2i", 0.254, 0.8865, 0.6436], ["C", "2i", 0.2649, 0.6107, 0.0871], ["C", "2i", 0.2663, 0.9663, 0.8559], ["C", "2i", 0.3187, 0.1857, 0.4082], ["C", "2i", 0.3292, 0.6491, 0.3497], ["C", "2i", 0.3648, 0.7903, 0.5339], ["C", "2i", 0.3803, 0.8552, 0.7497], ["C", "2i", 0.4231, 0.1015, 0.2903], ["C", "2i", 0.4309, 0.2385, 0.4895], ["H", "2i", 0.0246, 0.3494, 0.2397], ["H", "2i", 0.0768, 0.4729, 0.851], ["H", "2i", 0.0366, 0.7094, 0.2906], ["H", "2i", 0.1063, 0.3541, 0.0813], ["H", "2i", 0.1022, 0.5166, 0.372], ["H", "2i", 0.1043, 0.763, 0.489], ["H", "2i", 0.1153, 0.8508, 0.6692], ["H", "2i", 0.14, 0.7205, 0.0764], ["H", "2i", 0.2156, 1.0204, 0.6187], ["H", "2i", 0.2979, 0.5396, 0.003], ["H", "2i", 0.3222, 0.1343, 0.2199], ["H", "2i", 0.3506, 0.3037, 0.5707], ["H", "2i", 0.395, 0.6545, 0.0997], ["H", "2i", 0.392, 0.7289, 0.2828], ["H", "2i", 0.4483, 0.5378, 0.3662], ["H", "2i", 0.4503, 0.966, 0.3071], ["H", "2i", 0.4517, 0.3665, 0.2006], ["O", "2i", 0.1357, 0.2025, 0.4287], ["O", "2i", 0.4045, 0.688, 0.7911], ["N", "2i", 0.2189, 0.5027, 0.1896], ["N", "2i", 0.2533, 0.74, 0.4618], ["F", "2i", 0.0833, 0.9429, 0.8844], ["F", "2i", 0.2421, 0.1326, 0.8295], ["F", "2i", 0.3596, 0.9347, 0.9567]], "relaxed_in": "r²SCAN+rVV10", "starting_structure": "a measured one from the Crystallography Open Database"}, "values": {"band_gap_eV": 4.04, "gap_type": "indirect, but nearly direct", "valence_top_at": "zone-boundary point k = (0.5, 0, 0)", "conduction_bottom_at": "zone-boundary point k = (0.5, 0.5, 0.5)", "least_direct_gap_eV": 4.06, "least_direct_gap_at": "zone-boundary point k = (0.5, 0, 0)", "band_gap_with_spin_orbit_eV": 4.04}, "ground_state": {"method": "r²SCAN+rVV10", "program": "dft", "energy_above_hull_meV_per_atom": 231, "band_gap_eV": 3.24, "magnetic_order": "none"}, "notes_on_the_results": {"notes": ["Spin–orbit coupling doesn't change the gap in r²SCAN on this structure, and so is taken not to change HSE06's.", "The remaining notes are on the crystal's structure and ground state.", "Its volume ends 6% smaller than in the measured structure from which it began. The calculation leaves out thermal and zero-point expansion."]}, "run_times": {"this_property": ["HSE06 single point with band energies (70 atoms, 12 k-points, bands at 6 k-points): 30 s on 32 vCPUs (Intel Xeon).", "r²SCAN single point, 2 runs (70 atoms): 12 s (18 k-points) and 31 s (72 k-points) on 16 vCPUs (Intel Xeon).", "r²SCAN single point with band energies, 2 runs (70 atoms, 18 k-points): 27 s (bands at 45 k-points) and 35 s (bands at 95 k-points) on 16 vCPUs (Intel Xeon).", "r²SCAN+SOC single point with band energies (70 atoms, 18 k-points, with a search for the band edges over many further k-points): 41 s on 16 vCPUs (Intel Xeon).", "Together these used 55 vCPU-minutes.", "Of these, the runs added for a study of the band edges with spin–orbit coupling (methods run: r²SCAN, r²SCAN+SOC) used 39 vCPU-minutes.", "A calculation may also rest on runs that weren't added for it."]}}